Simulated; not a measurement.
{"formula": "TiMnAl2", "space_group": "Cmcm", "property": "relaxed structure and formation energy", "method": {"name": "r²SCAN", "program": "dft", "known_error": "On magnetic metals in our tests, it missed measured formation enthalpies by 0.08 eV per atom and volumes by 2% on average. Its competing phases and elements may have used any of our builds. Put on one zero, their energies agreed within 0.13 meV per atom in nine of ten, but about one magnetic run in fifty ended in another state."}, "notes": ["A learned potential took the relaxation's first steps, and DFT finished it. No distortion of lower symmetry was looked for, except any that an order of spins or orbitals brings, so the crystal may be unstable against one.", "The hull is built from a list of measured and predicted phases of these elements, in the same method. Most of those were relaxed by a learned potential and then loosely by DFT, which in a few left the potential's cell as it was.", "In our tests the cohesive energies of 22 transition metals missed by 0.4 eV per atom on average, and a compound carries its elements' errors in proportion.", "The states at the Fermi level are averaged over about 0.1 eV.", "The formation energy is relative to ω-Ti (lower in r²SCAN than its usual form), antiferromagnetic δ-Mn (lower in r²SCAN than its usual form) and fcc Al.", "Our list of phases has no other structure of this formula, so none was compared.", "r²SCAN can give a metal moments that are too large, or that the real one lacks, and can choose the wrong order."], "structure": {"cell": {"a": 4.07, "b": 9.538, "c": 6.47}, "sites": [["Ti", "4c", 0, 0.0768, 0.25], ["Mn", "4c", 0, 0.7929, 0.25], ["Al", "8f", 0, 0.3692, 0.0494]], "relaxed_in": "r²SCAN", "before_relaxation": {"source": "a guess, made by putting other elements into a known structure and scaling its cell", "space_group": "Cmcm", "cell": {"a": 3.975, "b": 9.33, "c": 6.637}, "sites": [["Ti", "4c", 0, 0.0685, 0.25], ["Mn", "4c", 0, 0.7894, 0.25], ["Al", "8f", 0, 0.355, 0.052]]}}, "values": {"formation_energy_eV_per_atom": -0.247, "energy_above_hull_meV_per_atom": 149, "cohesive_energy_eV_per_atom": 4.02, "band_gap_eV": 0.0, "states_at_fermi_level_per_eV_per_atom": 0.32, "unenhanced_sommerfeld_coefficient_mJ_per_K2_per_mol_of_atoms": 0.74, "density_g_per_cm3": 4.15, "volume_Å3_per_atom": 15.7, "magnetic_order": "ferrimagnetic", "kind_of_order_is_decided_in_this_method": true, "net_moment_μB_per_formula_unit": 2.61, "dimensions_of_bonding": 3, "is_polar": false, "nearest_neighbours_Å": {"Mn–Al": 2.48, "Ti–Mn": 2.71}, "neighbours": {"Ti": "3 Mn (1 at 2.71 and 2 at 2.90 Å) and 10 Al (4 at 2.86, 2 at 3.08 and 4 at 3.12 Å)", "Mn": "6 Al (2 at 2.48 and 4 at 2.52 Å) and 3 Ti (1 at 2.71 and 2 at 2.90 Å)", "Al": "3 Mn (1 at 2.48 and 2 at 2.52 Å), 2 Al at 2.58 and 2.60 Å and 5 Ti (2 at 2.86, 1 at 3.08 and 2 at 3.12 Å) [2 more Al at 3.12 Å]"}, "shortest_distances_of_other_pairs_Å": {"Ti–Ti": 3.55, "Mn–Mn": 3.91}, "lowest_mixture_of_other_formulas": [{"formula": "TiAl2", "space_group": "I4_1/amd", "share_of_atoms": 0.5, "formation_energy_eV_per_atom": -0.471, "structure_is_from": "the Materials Project"}, {"formula": "Ti3Mn8Al5", "space_group": "I4/mmm", "share_of_atoms": 0.444, "formation_energy_eV_per_atom": -0.321, "structure_is_from": "our own calculations"}, {"formula": "MnAl", "space_group": "P4/mmm", "share_of_atoms": 0.056, "formation_energy_eV_per_atom": -0.324, "structure_is_from": "the Materials Project"}], "energy_above_that_mixture_meV_per_atom": 149}, "run_times": {"relaxation_and_ground_state": ["The learned potential PET-OMat, first guess at the structure, which DFT may not use (8 atoms): 8 s on 4 vCPUs (AMD EPYC).", "r²SCAN single point, 2 runs (8 atoms, spin-polarised): 10 s (72 k-points) and 23 s (320 k-points, light settings) on 4 vCPUs (Intel Xeon).", "r²SCAN relaxation, 2 runs (spin-polarised): 13 s (8 atoms, 288 k-points, 6 steps) and 25 s (16 atoms, 168 k-points, 7 steps) on 16 vCPUs (Intel Xeon).", "r²SCAN single point, 4 runs (8 atoms, spin-polarised, light settings): from 8 s to 14 s (both of those: 320 k-points) on 4 vCPUs (Intel Xeon), summing to 43 s.", "r²SCAN single point, 11 runs (spin-polarised): from 7 s (16 atoms, 160 k-points, light settings) to 37 s (32 atoms, 96 k-points, light settings) on 16 vCPUs, summing to 2.8 min.", "r²SCAN single point with band energies (8 atoms, 800 k-points, bands at 301 k-points, spin-polarised): 26 s on 16 vCPUs (Intel Xeon).", "Together these used 68 vCPU-minutes."]}}